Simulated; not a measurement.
{"molecule": "PH2(SiH3)", "what": "The cross section and rate for the ionisation of (silyl)phosphine by electrons, with its polarisability, in the gas", "formula": "H5PSi", "ligands": {"SiH3": "silyl"}, "about": "Each species is calculated as one molecule in vacuum, in its lowest form found. Molecules are chosen to fill series, and some have never been made.", "series": ["The ions of MH2(SiH3), in the gas", "The ions of PH2X, in the gas", "The ions of PHₙ(SiH3), in the gas", "The ions of PH₃₋ₙ(SiH3)ₙ, in the gas"], "method": {"structure": "The lowest form found of the neutral, a singlet, from starts that the learned potential OrbMol-v2 proposed. It was relaxed in ωB97X-D3(BJ), in PySCF.", "cross_section": "The binary-encounter-Bethe (BEB) model of Kim and Rudd (Phys. Rev. A 50, 3954), a formula with no fitted constant, on the binding and kinetic energies of Hartree–Fock orbitals from PySCF 2.15.1. Those are in def2-TZVP. The level with the largest share (96%) of the orbital that ωB97X-D3(BJ)'s ion lacks is moved to ωB97M-V's vertical ionisation energy, as is any that lies above that, and the others keep Hartree–Fock's energies, which are often too deep. The rates depend strongly on those levels, so they're rougher than the peak. It's the total over all the ions that a collision gives, but leaves out excitation followed by autoionisation. Orbitals of like energies are listed together. Atoms beyond Ne have that basis uncontracted, and SBKJC core potentials, after Huo and Kim (Chem. Phys. Lett. 319, 576). Ionisation from those cores is left out.", "on_G₀W₀'s_levels": "The same sum, on ωB97X-D3(BJ)'s orbitals in that basis, with their binding energies from PySCF's G₀W₀ (density-fitted, by analytic continuation), and with no level moved. Each estimates a band of the photoelectron spectrum, without spin–orbit coupling, though beyond about 20 eV a real band often breaks up into satellites. Levels that DFT puts deeper than 40 eV only keep DFT's energies, and are marked so. A level's make-up is Löwdin's, in the free atoms' orbitals.", "dipole_and_polarisability": "ωB97M-V without its VV10 term, in PySCF, with all electrons in x2c-TZVPPall and diffuse functions. The polarisability is the electronic part alone, from the dipole in small static fields."}, "checks_against_measurements": ["On 13 measured peak cross sections of main-group molecules (etchants, CO2 and halides of Si, Ga, Ge and Sn), BEB on Hartree–Fock's levels is off by a mean of 1.54 Å² (20.6%), and it misses the limits that were set beforehand (20% in values, 50% in their differences, and 85% of those with the right sign). Its mean signed error is -9.8%, and its largest is 3.71 Å². Its differences between related molecules are 38% off, and 10 of the 11 that are clearly not zero have the right sign. On those 13, BEB on G₀W₀'s levels is off by 22.7%, and misses the limits too. On 7 more (alcohols, oxides of nitrogen and C2H2), which are too few to judge, the two are off by 12.5% and 20.6%, or 16.1% and 19.5% with a rough value for SiMe4.", "The rates, and the cross sections away from the peak, aren't checked.", "On 240 measured photoelectron bands up to 20 eV, of 50 small closed-shell molecules with no metal (matched in order), G₀W₀ is off by a mean of 0.24 eV (1.6%) and at most 1.0 eV, which passes the limit of 3% that was set beforehand. On 58 measured first bands of closed shells, many with heavy atoms, G₀W₀ is off by a mean of 0.15 eV (1.3%) and at most 0.5 eV, which passes the limit of 3% that was set beforehand. Radicals' aren't checked.", "On 16 measured polarisabilities (of hydrides, halides, three metallocenes and OsO4), ωB97M-V is off by a mean of 0.31 Å³ (3.6%), which passes the limit of 6% that was set beforehand, as do its trends. It had no case like this one, so this counts as unchecked."], "vertical_ionisation_energy_eV": {"ωB97M-V": 9.88, "PBE0-D3(BJ)": 9.78, "r²SCAN-D4": 9.74, "B2GP-PLYP-D3(BJ)": 9.8, "CCSD(T)": 9.93}, "Hartree–Fock_orbitals_[binding_eV,kinetic_eV,electrons]": [[10.1, 14.4, 2, "moved to the ionisation energy"], [12.1, 16.1, 2], [13.1, 15.6, 2], [13.6, 13.8, 2], [14.6, 15.3, 2], [19.1, 10.1, 2], [23.4, 8.9, 2]], "BEB_cross_section_Å²": {"10 eV": 0.0235, "12 eV": 0.437, "15 eV": 1.64, "20 eV": 3.96, "30 eV": 6.92, "50 eV": 8.73, "70 eV": 8.75, "100 eV": 8.09, "200 eV": 5.94, "500 eV": 3.28, "1000 eV": 1.94}, "its_peak": {"eV": 60, "Å²": 8.84}, "BEB_rate_coefficient_for_Maxwellian_electrons_m³_per_s": {"kT = 2 eV": {"value": 2.7e-16, "with_the_methods'_highest_and_lowest_ionisation_energies": [2.6e-16, 2.8e-16]}, "kT = 3 eV": {"value": 2.2e-15, "with_the_methods'_highest_and_lowest_ionisation_energies": [2.2e-15, 2.3e-15]}, "kT = 5 eV": {"value": 1.4e-14, "with_the_methods'_highest_and_lowest_ionisation_energies": [1.4e-14, 1.4e-14]}, "kT = 10 eV": {"value": 6.9e-14, "with_the_methods'_highest_and_lowest_ionisation_energies": [6.9e-14, 7e-14]}}, "on_G₀W₀'s_levels": {"G₀W₀_levels_[binding_eV,kinetic_eV,electrons,make-up]": [[10.0, 14.7, 2, "72% P 3p"], [11.8, 16.1, 2, "37% P 3p, 34% H 1s"], [12.6, 15.8, 2, "62% H 1s, 29% Si 3p"], [13.1, 13.7, 2, "46% H 1s, 36% Si 3p"], [14.0, 15.2, 2, "48% H 1s, 38% P 3p"], [17.7, 10.2, 2, "44% H 1s, 39% Si 3s"], [20.8, 8.9, 2, "52% P 3s, 28% H 1s"]], "BEB_cross_section_Å²": {"12 eV": 0.414, "15 eV": 1.84, "20 eV": 4.34, "30 eV": 7.52, "50 eV": 9.34, "70 eV": 9.31, "100 eV": 8.57, "200 eV": 6.26, "500 eV": 3.43, "1000 eV": 2.02}, "its_peak": {"eV": 58, "Å²": 9.42}, "BEB_rate_coefficient_for_Maxwellian_electrons_m³_per_s": {"kT = 2 eV": 2.8e-16, "kT = 3 eV": 2.3e-15, "kT = 5 eV": 1.5e-14, "kT = 10 eV": 7.5e-14}, "agreement": "Its first level, at 10.03 eV, is 2% above ωB97M-V's vertical ionisation energy. Its peak is 7% above that on Hartree–Fock's levels, and its rate at kT = 3 eV is 7% above theirs."}, "in_ωB97M-V": {"dipole_moment_D": 0.56, "mean_polarisability_Å³": 8.76}, "atoms_in_ωB97X-D3(BJ)_Å": "P 0.000 0.000 0.000; H 0.223 0.858 -1.105; H -1.392 0.257 0.047; Si 0.505 1.568 1.525; H 1.974 1.769 1.515; H 0.093 1.068 2.859; H -0.162 2.868 1.269", "run_times": ["ωB97X-D3(BJ) relaxations of a neutral species, with its vibrations, and its single points in four functionals and with spin–orbit coupling, and its ions at that structure, its Hartree–Fock orbitals and its dipole in small fields, in PySCF (7 atoms): 104 s on 4 vCPUs (AMD EPYC).", "ωB97X-D3(BJ) single points of a neutral and its cation, with the neutral's Hartree–Fock orbitals and G0W0 levels, in PySCF (7 atoms): 22 s on 4 vCPUs (AMD EPYC)."]}